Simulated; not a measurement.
{"formula": "Np2O2S", "space_group": "P-3m1", "property": "band gap", "method": {"name": "HSE06, without phonons or spin–orbit coupling", "program": "dft", "known_error": "We have no test on such magnets, and in our tests on four magnetic dioxides of actinides HSE06 missed the measured gap by 0.3 eV on average."}, "notes": ["Whether the gap is direct is judged in the zone of the magnetic cell, which is twice as large as the crystal's primitive cell and folds its bands.", "Spin–orbit coupling, which is left out, splits a partly filled f shell, and may change this gap markedly.", "The remaining notes are on the crystal's structure and ground state.", "A partly filled 5f shell has several states in r²SCAN, and a calculation can end in one that is up to 0.1 eV per atom above the lowest, with another gap and another ranking of the magnetic orders.", "The ground state's moments on neptunium are the spins alone, without the orbital moments that spin–orbit coupling brings. The real moments on neptunium, and their order, may be quite different, or they may vanish.", "r²SCAN puts the filled 5f levels of neptunium too high and the empty ones too low, so the real gap may be much wider than r²SCAN's, as it was by 1.5 to 2 eV in our tests of three dioxides.", "r²SCAN can choose the wrong magnetic order, or give one to a crystal that really has none."], "caution": "The crystal's structure or ground state is in some doubt; see the notes after the results.", "structure": {"cell": {"a": 3.927, "c": 6.839}, "sites": [["Np", "2d", "1/3", "2/3", 0.2783], ["O", "2d", "1/3", "2/3", 0.6272], ["S", "1a", 0, 0, 0]], "relaxed_in": "r²SCAN", "starting_structure": "a calculated one from the Materials Project"}, "values": {"band_gap_eV": 2.03, "gap_type": "indirect", "least_direct_gap_eV": 2.09, "band_gap_with_spin_orbit_eV": null}, "ground_state": {"method": "r²SCAN", "program": "dft", "energy_above_hull_meV_per_atom": 0, "band_gap_eV": 0.94, "band_gap_with_spin_orbit_eV": 0.74, "magnetic_order": "antiferromagnetic"}, "notes_on_the_results": {"notes": ["HSE06 with spin–orbit coupling isn't set up here for magnets. The change that the coupling makes in r²SCAN would leave a gap of 1.82 eV, but what it does to this partly filled shell there needn't hold in HSE06.", "The remaining notes are on the crystal's structure and ground state.", "In its magnetic order, a distortion strains the crystal by up to 0.5% and shifts atoms by up to 0.03 Å, which is averaged out in the structure that is given."]}, "run_times": {"this_property": ["HSE06 single point with band energies, 2 runs (10 atoms, 48 k-points, bands at 12 k-points, spin-polarised): 8.8 to 17 min each on 16 vCPUs (AMD EPYC).", "PBEsol+U single point, 2 runs (10 atoms, 18 k-points, spin-polarised): 8 to 35 s each on 4 vCPUs (AMD EPYC).", "PBEsol+U search for the lowest filling of the orbitals (10 atoms, 18 k-points, spin-polarised, light settings): 99 s on 4 vCPUs (AMD EPYC).", "Together these used 7.1 vCPU-hours."]}}